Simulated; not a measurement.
{"formula": "Au2HfAl", "space_group": "Fm-3m", "property": "electron–phonon coupling and superconductivity", "method": {"name": "An attempt at harmonic phonons and their coupling to the electrons by linear response in PBEsol, with spin–orbit coupling", "program": "dft", "known_error": "In our tests on 11 heavy superconductors it gave 0.4 to 3.4 times the measured transition temperatures, and typically 0.8 times."}, "notes": ["The second relaxation has no spin–orbit coupling.", "It's in PBEsol since we don't run r²SCAN's linear response with spin–orbit coupling."], "values": {"electron_phonon_coupling_lambda": null, "superconducting_temperature_K": null}, "structure": {"cell": {"a": 6.573}, "sites": [["Au", "8c", 0.25, 0.25, 0.25], ["Hf", "4a", 0, 0, 0], ["Al", "4b", 0.5, 0.5, 0.5]], "relaxed_in": "r²SCAN", "starting_structure": "a calculated one from the Materials Project"}, "ground_state": {"method": "r²SCAN", "program": "dft", "energy_above_hull_meV_per_atom": 51, "magnetic_order": "none"}, "notes_on_the_results": {"notes": ["No value is given. In PBEsol it has an imaginary harmonic phonon, of 2.6i meV at q = (1, 0, 0) in the reciprocal axes of the cell that is given. The crystal may distort, or be held by its atoms' own motion, or the functional may be wrong. A mode this small can also come from too few k-points. Over the two modes of that frequency, Au has 72% of the atoms' mean square displacement and Hf 20%. Of the mean square motion between Au and its nearest neighbours (Al and Hf), 4% is along the bonds and the rest across them. There were 2 runs, in which the phonons' mesh, the k-points and the Fermi surface's mesh stood for supercells of the following widths. At 14, 42 and 102 Å, some phonons came out imaginary between the calculated wavevectors. At 18, 37 and 111 Å, a calculated phonon was imaginary, at 2.6i meV. For the linear response, the crystal was first relaxed again in PBEsol, where its volume is 1.5% smaller."]}, "run_times": {"this_property": ["PBEsol single point (4 atoms, 5×5×5 k-mesh): 4 s on 4 vCPUs (AMD EPYC).", "PBEsol relaxation, 2 runs (4 atoms): 7 s (8×8×8 k-mesh, 5 steps) and 16 s (15×15×15 k-mesh, 4 steps) on 4 vCPUs (AMD EPYC).", "PBEsol+SOC DFPT electron–phonon coupling with its ground state, Boltzmann resistivity and Eliashberg equations, completed despite an imaginary phonon (4 atoms, 9×9×9 k-mesh, 3×3×3 q-mesh, 22×22×22 fine k- and q-mesh): 18 min on 60 vCPUs (Intel Xeon).", "PBEsol+SOC DFPT electron–phonon coupling with its ground state, Boltzmann resistivity and Eliashberg equations, stopped early after an imaginary phonon (4 atoms, 8×8×8 k-mesh, 4×4×4 q-mesh): 97 s on 60 vCPUs (Intel Xeon).", "Together these used 20 vCPU-hours."]}}